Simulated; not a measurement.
{"formula": "MgNiFeO(PO4)2", "space_group": "Pnma", "property": "magnetic ground state among collinear orders", "method": {"name": "r²SCAN+U (U = 2.4 eV on Ni and 2.5 eV on Fe)", "program": "dft", "known_error": "On oxides and halides with a U in our tests, it told rightly whether a magnet has a net moment or is an antiferromagnet in 158 of 184, missed measured ordered moments by 0.3 μB on average, and gave an order to 10 of 11 that really have none. Its competing phases and elements may have used any of our builds. Put on one zero, their energies agreed within 0.13 meV per atom in nine of ten, but about one magnetic run in fifty ended in another state."}, "notes": ["The moments are spins alone, and a site's is that within a sphere whose radius is about 0.4 of its atom's shortest bond.", "A label such as O1 counts that element's sites, in the structure's order.", "In our tests on oxides, the gap in r²SCAN with a U missed measured ones by 0.5 eV on average, and was about as often too wide as too narrow."], "caution": "Some of these results are doubtful; see the notes after them.", "values": {"magnetic_order": "antiferromagnetic", "kind_of_order_is_decided_in_this_method": true, "net_moment_μB_per_formula_unit": 0.0, "site_moments_μB": {"Ni": [1.37, -1.37], "Fe": [3.82, -3.82], "O1": [0.08, -0.08], "O2": [0.11, -0.11], "O3": [0.05, -0.05], "O4": [0.05, -0.05], "O7": [0.05, -0.05]}, "list_of_orders": [{"order": "the ground state's order (spins opposed in none of the Ni–Ni pairs at 3.10 Å, all of the Fe–Fe pairs at 5.00 Å and half of the Fe–Ni pairs at 5.61 Å)", "energy_meV_per_magnetic_atom": -2.2}, {"order": "spins opposed in none of the Ni–Ni pairs at 3.10 Å, none of the Fe–Fe pairs at 5.00 Å and all of the Fe–Ni pairs at 5.61 Å", "energy_meV_per_magnetic_atom": -0.1}, {"order": "parallel spins", "energy_meV_per_magnetic_atom": 0}, {"order": "spins opposed in all of the Ni–Ni pairs at 3.10 Å, all of the Fe–Fe pairs at 5.00 Å and half of the Fe–Ni pairs at 5.61 Å", "energy_meV_per_magnetic_atom": 32}, {"order": "Fe opposed to Ni (spins opposed in none of the Ni–Ni pairs at 3.10 Å, none of the Fe–Fe pairs at 5.00 Å and all of the Fe–Ni pairs at 5.61 Å)", "energy_meV_per_magnetic_atom": 98}]}, "structure": {"cell": {"a": 13.94, "b": 6.208, "c": 7.129}, "sites": [["Mg", "4c", 0.2193, 0.25, 0.0857], ["Ni", "4a", 0, 0, 0], ["Fe", "4c", 0.1199, 0.25, 0.6438], ["P", "4c", 0.3082, 0.25, 0.6193], ["P", "4c", 0.426, 0.25, 0.1374], ["O", "4c", 0.0008, 0.25, 0.514], ["O", "4c", 0.0537, 0.25, 0.8741], ["O", "4c", 0.2337, 0.25, 0.458], ["O", "4c", 0.2463, 0.25, 0.8006], ["O", "4c", 0.4748, 0.25, 0.3304], ["O", "8d", 0.1337, 0.5381, 0.114], ["O", "8d", 0.1443, 0.5609, 0.6242]], "relaxed_in": "r²SCAN+U (U = 2.4 eV on Ni and 2.5 eV on Fe)", "starting_structure": "a calculated one from the Materials Project"}, "ground_state": {"method": "r²SCAN+U", "program": "dft", "energy_above_hull_meV_per_atom": 89}, "notes_on_the_results": {"notes": ["By their coarse meshes of k-points, the list's energies can be several meV off.", "Spins are parallel out to 3.41 Å, and opposed in all of the Fe–Fe pairs at 5.00 Å and in all of the Fe–Ni pairs at 5.13 Å.", "This is the lowest state found from 33 collinear starts. The list's distances and energies, per Ni or Fe atom, are from rougher runs with fewer k-points, on the structure relaxed from parallel spins. With the full k-points, and relaxed only where that promised a gain, this state lies 2.2 meV per Ni or Fe atom below parallel spins. Relaxing this order promised next to no gain, so its structure is the one to which the parallel start relaxed. The list leaves out further states, from +16.0 up. In the list, the state at +98 is a metal.", "The electrons with a U may settle in several states, and this is the lowest that a search found in this cell."]}}